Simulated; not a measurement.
{"formula": "ScGa3N4", "space_group": "Cm", "property": "point defect", "of": {"defect": "N vacancy", "site": ["N", "2a", 0.057, 0, 0.7067]}, "method": {"name": "DD-RSH-CAM supercell at one k-point, with the atoms relaxed from where r²SCAN left them after a search in PBEsol, and corrected for its size, with r²SCAN's changes of energy in a larger supercell of 144 atoms", "program": "VASP 6.6.1, with our DFT code for the band gap and the permittivities, and pydefect 0.10.1 for the correction", "known_error": "Seven anion vacancies' levels were 0.2 eV from measured ones on average; those tests had no larger supercell and no relaxation in the hybrid."}, "notes": ["An element's sites are numbered in the order in which the structure lists them.", "The remaining notes are on the crystal's structure and ground state.", "The gap in r²SCAN is typically 20 to 30% too narrow, by our tests."], "structure": {"cell": {"a": 11.922, "b": 3.263, "c": 5.664, "beta": 118.33}, "sites": [["Sc", "2a", 0, 0, 0], ["Ga", "2a", 0.2433, 0, 0.9038], ["Ga", "2a", 0.4974, 0, 0.4916], ["Ga", "2a", 0.7493, 0, 0.4161], ["N", "2a", 0.057, 0, 0.7067], ["N", "2a", 0.3067, 0, 0.3015], ["N", "2a", 0.5645, 0, 0.242], ["N", "2a", 0.8014, 0, 0.8011]], "relaxed_in": "r²SCAN", "starting_structure": "an ordered model of a disordered alloy, made by putting other elements into a structure from the Materials Project or the Crystallography Open Database and relaxing it with the learned potential PET-OMat"}, "values": {"host_band_gap_eV": 3.74, "stable_charges": [3, 2, 1, 0, -1], "further_charges_may_be_stable": true, "transition_levels": [{"charges": "+3/+2", "above_valence_band_eV": 0.93, "below_conduction_band_eV": 2.81}, {"charges": "+2/+1", "above_valence_band_eV": 1.24, "below_conduction_band_eV": 2.5}, {"charges": "+1/0", "above_valence_band_eV": 3.21, "below_conduction_band_eV": 0.53}, {"charges": "0/-1", "above_valence_band_eV": 3.62, "below_conduction_band_eV": 0.13}], "capture_of_a_carrier": {"charge_before": 2, "captures": "electron", "zero_phonon_line_eV": 2.5, "relaxation_energy_eV": 0.85, "mean_phonon_energy_meV": 43, "huang_rhys_factor": 19.8, "classical_barrier_to_nonradiative_capture_eV": 0.8, "emission_peak_if_radiative_eV": 1.65, "emission_width_at_300_K_eV": 0.55}}, "ground_state": {"method": "r²SCAN", "program": "our DFT code", "energy_above_hull_meV_per_atom": 135, "magnetic_order": "none"}, "notes_on_the_results": {"notes": ["Charges from +3 to −3 were calculated, in a supercell of 72 atoms whose images lie 9.8 Å apart. There, at one mean-value k-point, away from Γ, VASP relaxed 41 defect structures with PBEsol, and then, with r²SCAN, the best at each charge that the defect held. A relaxation stops, often at its first step in the second functional, once it is predicted to gain under 4 meV more in the first or 8 meV in the second, and that gain is counted. One that runs out of steps may have up to 50 meV left. The size correction (after Kumagai and Oba) uses a static permittivity of 10.5 to 11.8 by axis. Each of three sites of N had its own search through the charges. The numbers here are for the site N1, on which the defect costs least in r²SCAN, to within 0.1 eV, in mid-gap. Of the four sites that N has, only three were calculated.", "VASP then relaxed the perfect cell and seven of the defect's structures in DD-RSH-CAM, on the same lattice. The perfect cell's atoms moved by up to 0.01 Å, which gained 0.02 eV, and the defect's structures were given the same moves beforehand. The valence-band top is the perfect cell's highest level, moved by r²SCAN's step from its k-point to the true top, and the gap of 3.7 eV is DD-RSH-CAM's by our DFT code. DD-RSH-CAM's share of exact exchange falls from 100% at short range to 17% at long range, which is the inverse of the crystal's electronic permittivity, and is half way between at 0.3 Å.", "With r²SCAN, VASP also relaxed the states that are stable or nearly so in a larger supercell, of 144 atoms whose images lie 12.4 Å apart, and corrected them likewise. That changed their energies by −0.05 eV at +3, +0.01 eV at +2, +0.02 eV at +1, −0.02 eV at 0, −0.11 eV at −1 and −0.12 eV at −2. DD-RSH-CAM wasn't run in that cell, and its energies at those charges are given the same changes.", "As the Fermi level rises through the gap, the defect's charge seems to go from +3 to +2, then +1, then 0, then −1. (+3/+2) lies 0.93 eV above the valence-band top and 2.81 eV below the conduction-band bottom. (+2/+1) lies 1.24 eV above the valence-band top and 2.50 eV below the conduction-band bottom. (+1/0) lies 3.21 eV above the valence-band top and 0.53 eV below the conduction-band bottom. (0/−1) lies 3.62 eV above the valence-band top and 0.13 eV below the conduction-band bottom.", "Counting from the valence-band top, the study from r²SCAN's energies, in HSE06's gap of 3.4 eV, has (+3/+2) at 0.64 eV; (+2/+1) at 0.91 eV; (+1/0) at 2.71 eV; (0/−1) at 3.14 eV. That puts (+3/+2) 2.75 eV, (+2/+1) 2.48 eV, (+1/0) 0.68 eV and (0/−1) 0.25 eV below HSE06's conduction-band bottom.", "At a charge of +3, its 3 nearest Ga (at first 1.96 Å away) move about 0.5 Å outwards, and its nearest Sc (at first 2.07 Å away) moves about 0.05 Å inwards. At a charge of +2, with one unpaired electron and 36% of the atoms' spin on one Sc and two Ga, its 3 nearest Ga (at first 1.96 Å away) move about 0.3 Å outwards, and its nearest Sc (at first 2.07 Å away) moves about 0.05 Å inwards. At a charge of +1, its 3 nearest Ga (at first 1.96 Å away) move about 0.05 Å outwards, and its nearest Sc (at first 2.07 Å away) moves about 0.05 Å inwards. At a charge of 0, with one unpaired electron and 55% of the atoms' spin on one Ga, one Sc and one N, its 3 nearest Ga (at first 1.96 Å away) move by under 0.05 Å on average, and its nearest Sc (at first 2.07 Å away) moves about 0.1 Å inwards. At a charge of −1, its 3 nearest Ga (at first 1.96 Å away) move about 0.1 Å inwards, and its nearest Sc (at first 2.07 Å away) moves about 0.15 Å inwards.", "The defect's own relaxation in DD-RSH-CAM gained 0.03 eV at +3, 0.02 eV at +2, 0.02 eV at +1, 0.01 eV at 0, 0.02 eV at −1, 0.01 eV at −2 and 0.02 eV at −3.", "At a charge of +2 the defect can capture an electron from the conduction-band bottom, which frees 2.50 eV. The atoms then move, by 3.4 amu^½ Å in mass-weighted distance, and give 0.85 eV to phonons, so the emission peaks at 1.65 eV. Of that relaxation, 0.16 eV is the correction for the cell's size, mostly for the ions' polarisation beyond it. The motion and its forces are only those within the cell. By the forces that set off that motion, the phonons' mean energy is 43 meV, and so the Huang–Rhys factor is 20. That makes the band 0.45 eV wide at half its height in the cold, and 0.55 eV at 300 K. The two states' parabolas cross 0.80 eV up, which is the classical barrier to capture without light. Any error in DD-RSH-CAM's gap passes into these energies. Stiff modes rule the phonons' mean energy, so the Huang–Rhys factor is a lower bound. This hybrid's light wasn't checked against measurement.", "The levels on the other sites are only for information, and are from r²SCAN's energies in the first supercell, counted from HSE06's valence-band top. On N2 it costs 0.23 eV more in mid-gap, and has (+3/+1) at 1.21 eV; (+1/0) at 3.07 eV; (0/−1) at 3.17 eV. On N3 it costs 0.01 eV less in mid-gap, and has (+3/+2) at 0.19 eV; (+2/+1) at 0.84 eV; (+1/0) at 2.53 eV; (0/−1) at 3.03 eV. Another site is within 0.1 eV of the cheapest somewhere in the gap, and its donor and deepest levels may differ from the reported site's by over 0.25 eV, so the real crystal may have both sites' levels.", "The study in r²SCAN has these doubts, which the hybrid hasn't tested. A separate search, for the crystal's doping limits, found this defect lower in the first supercell, with a formation energy at the valence-band top of −2.78 eV at a charge of +3 and 4.95 eV at −1, though perhaps on another site. So a stable charge or a level may be missing or wrong here."]}, "run_times": {"this_property": ["Our DFT code, r²SCAN DFPT permittivity and Born charges with their ground state (8 atoms, 160 k-points, further k-points of its own for the field's response): 51 s on 4 vCPUs (Intel Xeon 6975P-C).", "Our DFT code, RPA@r²SCAN dielectric matrix at one q-point with its ground state (8 atoms, 6 k-points, 870 empty bands, 150 eV screening cutoff): 11 s on 4 vCPUs (AMD EPYC).", "Our DFT code, DD-RSH-CAM single point (8 atoms, 108 k-points): 21 s on 16 vCPUs (AMD EPYC).", "Our DFT code, DD-RSH-CAM's screened stand-in single point with band energies (8 atoms, 108 k-points, bands at 4 k-points): 59 s on 16 vCPUs (AMD EPYC).", "Our DFT code, r²SCAN single point (8 atoms, 96 k-points): 5 s on 4 vCPUs (Intel Xeon 6975P-C).", "Our DFT code, HSE06 single point with band energies (8 atoms, 108 k-points, bands at 4 k-points): 42 s on 16 vCPUs (AMD EPYC).", "Our DFT code, r²SCAN single point with band energies (8 atoms, 225 k-points, bands at 4 k-points): 8 s on 4 vCPUs (AMD EPYC 9R45).", "Our DFT code, r²SCAN DFPT Γ-point phonons, permittivity and Born charges with their ground state (8 atoms, 160 k-points, further k-points of its own for the field's response): 17 s on 16 vCPUs (AMD EPYC).", "pydefect, finite-size charge corrections, 59 runs: 2 to 4 s each on 4 vCPUs, summing to 2.4 min.", "Its runs, timed or not, include those on the perfect crystal, and the semilocal search for the defect's structures."]}}